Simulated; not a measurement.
{"formula": "Ag5ZnGa2", "space_group": "Pbam", "property": "Bader charges", "method": {"name": "r²SCAN, with Bader's analysis of the density", "program": "our DFT code", "known_error": "In our tests on over 100 crystals, our DFT code's and VASP's mean charges of an element differed by 0.01 e in the median, and by about 0.3 e at most, in perchlorates, where our DFT code's match a calculation with all the electrons."}, "notes": ["A Bader charge is not an oxidation state: in a salt it's usually smaller, and in an alloy it also counts how the atoms share the space.", "Our own script averages the atoms' charges, and gives any maximum of the density on a bond between two like atoms of a non-metal or metalloid to those atoms.", "Electrons between the atoms, as in an electride, count as an atom's unless the density has a maximum there."], "structure": {"cell": {"a": 5.719, "b": 11.349, "c": 4.081}, "sites": [["Ag", "2a", 0, 0, 0], ["Ag", "4g", 0.0176, 0.2554, 0], ["Ag", "4h", 0.233, 0.6181, 0.5], ["Zn", "2c", 0, 0.5, 0], ["Ga", "4h", 0.2367, 0.8718, 0.5]], "relaxed_in": "r²SCAN", "starting_structure": "a calculated one from the Alexandria database"}, "values": {"mean_charges_e": {"Ag": -0.14, "Zn": 0.28, "Ga": 0.2}, "mean_basin_volumes_Å3": {"Ag": 17.5, "Zn": 13.7, "Ga": 15.6}}, "ground_state": {"method": "r²SCAN", "program": "our DFT code", "energy_above_hull_meV_per_atom": 51, "magnetic_order": "none"}, "run_times": {"this_property": ["Our DFT code, r²SCAN single point with Bader charges (16 atoms, 378 k-points): 24 s on 16 vCPUs (Intel Xeon)."]}}